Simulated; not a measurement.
{"formula": "AgPO3", "space_group": "P2_1/c", "property": "point defect", "of": {"defect": "Cl on O's site", "site": ["O", "4e", 0.1174, 0.4928, 0.6679]}, "method": {"name": "HSE06 supercell at one k-point, with the atoms held where r²SCAN left them after a search in PBEsol, and corrected for its size", "program": "VASP 6.6.1, with our DFT code for the band gap and the permittivities, and pydefect 0.10.1 for the correction"}, "notes": ["Only the nearest neighbours are listed, so longer bonds may be left out.", "The remaining notes are on the crystal's structure and ground state.", "A crystal with this formula and space group has been made, but this one began from another, predicted structure, and needn't have the same arrangement of atoms.", "r²SCAN puts Cu's and Ag's filled d levels too high, so such a compound's gap is typically 0.8 to 1.5 eV too narrow, and can close."], "caution": "Some of these results are doubtful; see the notes after them.", "structure": {"cell": {"a": 5.825, "b": 4.278, "c": 11.272, "beta": 109.72}, "sites": [["Ag", "4e", 0.1685, 0.139, 0.4222], ["P", "4e", 0.3563, 0.6277, 0.6709], ["O", "4e", 0.1174, 0.4928, 0.6679], ["O", "4e", 0.4335, 0.6309, 0.2868], ["O", "4e", 0.3842, 0.7256, 0.0565]], "relaxed_in": "r²SCAN", "starting_structure": "a calculated one from the Alexandria database"}, "values": {"host_band_gap_eV": 3.82, "stable_charges": [1, -1], "transition_levels": [{"charges": "+1/-1", "above_valence_band_eV": 2.38, "below_conduction_band_eV": 1.44}]}, "ground_state": {"method": "r²SCAN", "program": "our DFT code", "energy_above_hull_meV_per_atom": 14, "magnetic_order": "none"}, "notes_on_the_results": {"notes": ["Charges from +1 to −1 were calculated, in a supercell of 80 atoms whose images lie 10.4 Å apart. There, at one mean-value k-point, away from Γ, VASP relaxed 13 defect structures with PBEsol, and then, with r²SCAN, the best at each charge that the defect held. A relaxation stops, often at its first step in the second functional, once it is predicted to gain under 4 meV more in the first or 8 meV in the second, and that gain is counted. One that runs out of steps may have up to 50 meV left. The size correction (after Kumagai and Oba) uses a static permittivity of 7.1 to 10.5 by axis. Of three sites it is on the one that is lowest at a charge of +1, by 0.28 and 1.57 eV in PBEsol. Its other charges were started only there, and on another site its levels may differ.", "VASP then ran HSE06 on three of the defect's structures and on the perfect cell, with the atoms held. Those are the states that were stable in r²SCAN or might become so, and the hybrid hasn't tested any other charge. The valence-band top is the perfect cell's highest level, moved by r²SCAN's step from its k-point to the true top, and the gap of 3.8 eV is HSE06's by our DFT code.", "As the Fermi level rises through the gap, the defect's charge goes from +1 to −1. (+1/−1) lies 2.38 eV above the valence-band top and 1.44 eV below the conduction-band bottom. It takes more than one electron at once (negative U), and there the charge 0 lies 0.96 eV higher.", "Counting from the valence-band top, the study from r²SCAN's energies, in the same gap, has (+1/−1) at 2.24 eV.", "At a charge of +1, it has 1 P at 2.00 Å and 1 Ag at 2.63 Å, where O had 1 P at 1.50 Å and 1 Ag at 2.27 Å, and lies 0.3 Å off the site. At a charge of −1, it has 3 Ag at 2.43 to 2.62 Å, where O had 1 P at 1.50 Å and 1 Ag at 2.27 Å (of which 1 P is now 3.43 Å away), and lies 0.6 Å off the site, and one P atom has moved 1.4 Å away from the defect's site.", "HSE06 often makes so wide a gap too narrow, by a few tenths of an eV or, in the widest, by over 2 eV, so levels may lie further from one edge or both than is given, and one just inside the true gap may be missed.", "The remaining notes are on the crystal's structure and ground state.", "The crystal's relaxation moved far from the starting structure.", "The crystal lies 14 meV per atom above another structure of this formula, a measured one (COD 2229539) in space group P2_1/c too but with its atoms arranged differently."], "on_the_method": {"known_error": "Twenty donors' levels were 0.13 eV from measured ones on average, but the eight deeper than 0.1 eV were 0.3 off and the worst 1.2."}}, "run_times": {"this_property": ["Our DFT code, r²SCAN single point (20 atoms, 36 k-points): 13 s on 4 vCPUs (Intel Xeon).", "Our DFT code, r²SCAN single point (20 atoms, 150 k-points): 10 s on 16 vCPUs (Intel Xeon).", "Our DFT code, HSE06 single point (20 atoms, 40 k-points): 70 s on 16 vCPUs (Intel Xeon).", "Our DFT code, r²SCAN single point with band energies (20 atoms, 80 k-points, bands at 4 k-points): 25 s on 4 vCPUs (Intel Xeon).", "Our DFT code, r²SCAN DFPT Γ-point phonons, permittivity and Born charges with their ground state (20 atoms, 60 k-points, further k-points of its own for the field's response): 87 s on 16 vCPUs (Intel Xeon).", "pydefect, finite-size charge corrections, 14 runs: 1 to 3 s each on 4 vCPUs, summing to 26 s.", "Its runs, timed or not, include those on the perfect crystal, and the semilocal search for the defect's structures."]}}